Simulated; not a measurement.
{"formula": "PtS2", "space_group": "P-3m1", "property": "the electronic and static permittivities, Born charges and optical vibrations at Γ", "method": {"name": "the dielectric response, starting from the crystal as relaxed in PBE", "program": "our DFT code", "run_in": "PBE", "as_run": ["Our DFT code calculated the response to a field and the vibrations at Γ by perturbation theory in PBE, for the relaxed crystal. The k-mesh may be coarse for the vibrations. It wasn't refined further, since a small error in their forces would change the static permittivity by under 4%."], "by_quantity": ["birefringence: PBE, of the electrons alone, at long wavelengths; in size", "refractive index: PBE, of the electrons alone, at long wavelengths"], "in_general": "Perturbation theory gives the electronic permittivity and, except in most magnets, the Born charges. Where it can't take the ground state's functional, another stands in. Harmonic vibrations give the ions' part. Against measurements, r²SCAN's electronic permittivity was typically 5% off (HSE06's 2%), at worst 31% high or 66% low, and the top frequency 3%. Across 120 crystals, r²SCAN's static permittivity was typically 4% off below 20, and 21% above. Our DFT code gives the electrons' response and force constants. A repeat uses VASP. Our own scripts take slopes where runs give only forces or Berry phases, impose symmetry and sum rules, find the modes, and apply Gonze and Lee's formulas."}, "notes": ["Our DFT code calculated the response to a field and the vibrations at Γ by perturbation theory in PBE, for the relaxed crystal. The k-mesh may be coarse for the vibrations. It wasn't refined further, since a small error in their forces would change the static permittivity by under 4%."], "caution": "Some of these results are doubtful; see the notes after them.", "structure": {"cell": {"a": 3.577, "c": 6.494}, "sites": [["Pt", "1a", 0, 0, 0], ["S", "2d", "1/3", "2/3", 0.189]], "relaxed_in": "PBE", "starting_structure": "a measured one from the Crystallography Open Database"}, "values": {"electronic_permittivity": 9.55, "static_permittivity": 10.2, "refractive_index": 3.09, "birefringence": 1.694, "lowest_optical_vibration_at_Γ_in_cm⁻¹": 287, "highest_vibration_at_Γ_without_the_longitudinal_shift_in_cm⁻¹": 324, "highest_vibration_at_Γ_with_the_longitudinal_shift_in_cm⁻¹": 324}, "notes_on_the_results": {"notes": ["Electronic permittivity ε∞, with the ions held: 12.60 in the plane of a and b and 3.44 along c, with a mean of 9.55. Well below the gap and above the vibrations, the mean gives a refractive index of 3.090, and the birefringence is 1.694, with the lower index for a field along c.", "Born charges in e, as means over directions: Pt +1.74 (principal values −0.02, +2.63 and +2.63), S −0.87 (principal values −1.31, −1.31 and +0.01).", "Static permittivity, with the ions free and the cell held: 13.6 in the plane of a and b and 3.44 along c, with a mean of 10.2. Of the 0.70 that the ions add to the mean, 0.70 comes from the vibration at 305 cm⁻¹ (kinetic energy 75% S and 25% Pt). The polar vibrations' mean frequency, weighted by what each adds and taken over inverse squares, is 305 cm⁻¹.", "Optical vibrations at Γ, without the longitudinal shift, in cm⁻¹: 287 (×2), 305* (×2), 317*, 324. Those marked * are infrared-active. The lowest one's kinetic energy is 100% S, and the highest one's 100% S. With the field that a long polar wave brings, the polar vibrations reach 318 cm⁻¹ at most, so the highest frequency is still the 324 of one that isn't polar."], "on_the_method": {"caveats": ["Its layers, chains or molecules are all but unbound in this functional, so its volume probably depends on where the relaxation stopped."]}}, "run_times": {"this_calculation": ["Our DFT code, PBE DFPT Γ-point phonons, permittivity and Born charges with their ground state (3 atoms, 243 k-points, 400-point k-mesh for the field's response in a reduced basis): 26 s on 4 vCPUs (AMD EPYC)."]}}